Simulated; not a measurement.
{"formula": "GaMo4Te4Se4", "space_group": "F-43m", "property": "electric field gradients and quadrupole couplings", "method": {"name": "r²SCAN", "program": "dft", "known_error": "In our tests on 74 crystals, none a known magnet or with a U, 83 quadrupole couplings lay typically 10% from the measured ones, but small ones can be far off, and in four salts with nearly degenerate d orbitals Fe's Mössbauer splittings were mostly 1.6 to 3 times too large."}, "notes": ["The gradients are for atoms at rest. Vzz is the tensor's principal value of largest size. A coupling is the size of eQVzz/h, for the isotope's tabulated quadrupole moment Q (Stone, IAEA, INDC(NDS)-0833, 2021).", "Spin–orbit coupling is left out, which can move the gradients at and beside Te. In our tests it moved some heavy elements' by next to nothing, and Bi's in Bi₂Se₃ by over half.", "The remaining notes are on the crystal's structure and ground state.", "The ground state's two gaps alone don't show whether spin–orbit coupling has inverted the bands.", "r²SCAN can choose the wrong magnetic order, or give one to a crystal that really has none."], "caution": "The crystal's structure or ground state is in some doubt; see the notes after the results.", "structure": {"cell": {"a": 10.74}, "sites": [["Ga", "4a", 0, 0, 0], ["Mo", "16e", 0.405, 0.405, 0.405], ["Te", "16e", 0.1372, 0.1372, 0.1372], ["Se", "16e", 0.6304, 0.6304, 0.6304]], "relaxed_in": "r²SCAN", "starting_structure": "a calculated one from the Materials Project"}, "values": {"sites": {"Ga": {"Vzz_1e21_V_per_m2": 0.61, "asymmetry": 0.39, "isotope": "69Ga", "quadrupole_coupling_size_MHz": 2.52, "highest_NQR_line_MHz": 1.29}, "Mo": {"Vzz_1e21_V_per_m2": -2.76, "asymmetry": 0.53, "Vzz_axis": "along ⟨110⟩", "isotope": "95Mo", "quadrupole_coupling_size_MHz": 1.47, "highest_NQR_line_MHz": 0.42}, "Te": {"Vzz_1e21_V_per_m2": 16.4, "asymmetry": 0.04}, "Se": {"Vzz_1e21_V_per_m2": -9.89, "asymmetry": 0.23}}}, "ground_state": {"method": "r²SCAN", "program": "dft", "energy_above_hull_meV_per_atom": 0, "magnetic_order": "ferromagnetic", "kind_of_order_is_decided_in_this_method": false}, "notes_on_the_results": {"notes": ["By Löwdin's projections, Mo's d orbitals hold 5.28 electrons, and dxy + dx²−y² − (dxz + dyz)/2 − dz² is −0.12, with z along the axis of Vzz. These counts move charge from anions to cations, so they compare only between sites with like neighbours, and to about 0.03 electron. A positive imbalance makes Vzz more positive, but uneven p orbitals, which aren't counted, often outweigh it.", "The gradients are those of the magnetic state, whose order, uneven filling of the orbitals or slight distortion can give a site a gradient or an asymmetry that the structure's symmetry forbids. Where it makes a site's atoms differ, the largest is given. Vzz runs from −2.76 to −2.39 at Mo and from −9.89 to −9.05 at Se. An NQR line leaves out the hyperfine field of that order, which would split it.", "The remaining notes are on the crystal's structure and ground state.", "The magnetic order is undecided, since the lowest states are too close to rank with confidence.", "A distortion to a lower symmetry strains the crystal by up to 0.9% and shifts atoms by up to 0.05 Å, which is averaged out in the structure that is given.", "In r²SCAN, a gap as narrow as this crystal's is often half the real one, or less."]}, "run_times": {"this_property": ["r²SCAN single point with electric field gradients (13 atoms, 5×5×5 k-mesh, spin-polarised): 33 s on 16 vCPUs (AMD EPYC).", "r²SCAN single point (13 atoms, 5×5×5 k-mesh, spin-polarised): 25 s on 16 vCPUs (AMD EPYC).", "Together these used 15 vCPU-minutes."]}}